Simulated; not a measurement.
{"formula": "Rb3La3PuS8", "space_group": "R-3m", "property": "magnetic ground state among collinear orders", "method": {"name": "r²SCAN+rVV10", "program": "dft", "known_error": "On compounds of Ce, Yb and the actinides in our tests, it told rightly whether a magnet has a net moment or is an antiferromagnet in 29 of 41, and gave moments to 30 of 43 that have no magnetic order."}, "notes": ["The moments are spins alone, and a site's is that within a sphere whose radius is about 0.4 of its atom's shortest bond.", "A label such as S2 counts that element's sites, in the structure's order.", "The values with spin–orbit coupling rest on a further run, with no atom moved and the spins started along c. All the others leave it out. A small change in an actinide's spin doesn't show that the coupling matters little.", "A partly filled 5f shell has several states in r²SCAN, and a calculation can end in one that is up to 0.1 eV per atom above the lowest, with another gap and another ranking of the magnetic orders.", "The moments on plutonium are the spins alone, without the orbital moment, which opposes the spin and is usually as large or larger. The real moments on plutonium, and their order, may be quite different, or they may vanish. With five 5f electrons plutonium's real moment is about 1 μB at most, and with six it is zero, so a larger spin here doesn't mean a larger real moment.", "r²SCAN puts the filled 5f levels of plutonium too high and the empty ones too low, so the real gap may be much wider than r²SCAN's.", "With spin–orbit coupling a gap in r²SCAN+rVV10 is usually too narrow, so it needn't be nearer the real one than the gap without."], "caution": "Some of these results are doubtful; see the notes after them.", "values": {"magnetic_order": "ferromagnetic", "kind_of_order_is_decided_in_this_method": false, "net_moment_μB_per_formula_unit": 4.0, "magnetisation_T": 0.098, "site_moments_μB": {"Pu": 4.0, "S2": -0.04}, "with_spin_orbit": {"sizes_of_spin_moments_μB": {"Pu": 3.79}, "net_spin_moment_μB_per_formula_unit": 3.86}, "without_it_on_the_same_k_points": {"sizes_of_spin_moments_μB": {"Pu": 4.0}, "net_spin_moment_μB_per_formula_unit": 4.0}, "list_of_orders_from_another_structure_or_filling": [{"order": "spins opposed in 2/3 of the Pu–Pu pairs at 8.48 Å and 1/3 at 9.07 Å", "energy_meV_per_magnetic_atom": -73}, {"order": "spins opposed in 2/3 of the Pu–Pu pairs at 8.48 Å and 2/3 at 9.07 Å", "energy_meV_per_magnetic_atom": -72}, {"order": "spins opposed in none of the Pu–Pu pairs at 8.48 Å and all at 9.07 Å", "energy_meV_per_magnetic_atom": -0.3}, {"order": "parallel spins", "energy_meV_per_magnetic_atom": 0}]}, "structure": {"cell": {"a": 8.46, "c": 23.015}, "sites": [["Rb", "9d", 0.5, 0, 0.5], ["La", "9e", 0.5, 0, 0], ["Pu", "3a", 0, 0, 0], ["S", "6c", 0, 0, 0.2665], ["S", "18h", 0.1569, 0.8431, 0.0631]], "relaxed_in": "r²SCAN+rVV10", "starting_structure": "a calculated one from the Alexandria database"}, "ground_state": {"method": "r²SCAN+rVV10", "program": "dft", "energy_above_hull_meV_per_atom": 31}, "notes_on_the_results": {"notes": ["By their coarse meshes of k-points, the list's energies can be several meV off.", "The magnetic order is undecided, since the lowest states are too close to rank with confidence. One of them has opposed spins and no net moment, and the values are for another.", "This is the lowest state found from four collinear starts. The list's distances and energies, per Pu, are from rougher runs with fewer k-points, on the structure to which parallel spins first relaxed. With the two compared states relaxed and with the full k-points, the best other state lies 0.2 meV per Pu higher. The gap depends on the order: in r²SCAN+rVV10 and on the same k-points, another state, with opposed spins and no net moment, has a gap that is 0.09 eV wider.", "Parallel spins gain 81 meV per Pu by a distortion that changes the crystal's symmetry, to which an opposed order led, and the comparison allows for that. Much of that gain may come from another filling of the f orbitals, and not from the atoms' moves.", "The list is from before parallel spins gained 81 meV per Pu, so its differences hold much of that gain, and aren't couplings of the spins.", "A run with spin–orbit coupling can settle in several states, so it was started both afresh and from the saved density of a run without the coupling. The start from the density gives the values with the coupling, since it ended 40 meV per Pu atom below the fresh start, which had a gap of 0.99 eV. These starts can't rule out a still lower state. Each run that read the density was on the DFT code, and its time includes a repeat of the run that saved it."]}}